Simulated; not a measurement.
{"series": "Ions by the loss of H from AlH₃₋ₙ(OH)ₙ, in the gas", "what_changes": "the number of H ligands that OH replaces, n", "about": "These values are gathered from the members' own records, and the series may have further members that aren't given here. A pair of members is compared in the methods that have both. The methods disagree on it if two put it in opposite orders, each by more than any stated margin, and it's otherwise too close to tell if one is within that margin. Signs are counted likewise. A percentage is null where the mean size is within the margin. Agreement between methods doesn't show that they're right.", "quantities": [{"quantity": "the threshold at 0 K of dissociative attachment, with the electron on what is lost, in eV", "methods_and_checks": ["A threshold is the least energy that an electron has to bring for the parts at rest, with no barrier or resonance calculated, and a negative one means that the step gives out energy. Single points in PySCF, in a triple-zeta basis with diffuse functions (quadruple zeta for CCSD(T)), on ωB97X-D3(BJ) structures, with a shared spin–orbit shift and, unless the value is vertical, zero-point energy. A member may never have been made. Each ion has the lowest form that any start reached. Other isomers weren't searched for, and may lie lower. Thresholds of attachment aren't checked against measurements."], "members": [{"member": "e⁻ + AlH3 → AlH2 + H⁻", "ωB97M-V": 2.88, "PBE0-D3(BJ)": 2.79, "r²SCAN-D4": 2.73, "B2GP-PLYP-D3(BJ)": 3.0, "CCSD(T)": 2.88}, {"member": "e⁻ + AlH2(OH) → AlH(OH) + H⁻", "ωB97M-V": 2.88, "PBE0-D3(BJ)": 2.78, "r²SCAN-D4": 2.72, "B2GP-PLYP-D3(BJ)": 3.0, "CCSD(T)": 2.88}, {"member": "e⁻ + AlH(OH)2 → Al(OH)2 + H⁻", "ωB97M-V": 2.96, "PBE0-D3(BJ)": 2.86, "r²SCAN-D4": 2.78, "B2GP-PLYP-D3(BJ)": 3.07, "CCSD(T)": 2.95}], "agreement": {"margin": 0.05, "all methods": {"on_each_member's_sign": {"agree": 3, "disagree": 0}, "on_each_pair's_order": {"agree": 1, "disagree": 0, "too_close_to_tell": 2}}, "PBE0-D3(BJ) against ωB97M-V": {"on_each_member's_sign": {"agree": 3, "disagree": 0}, "on_each_pair's_order": {"agree": 2, "disagree": 0, "too_close_to_tell": 1}, "mean_difference": -0.0967, "mean_absolute_difference_as_percent_of_the_mean_size": 3.3, "mean_absolute_difference_in_changes_between_members_as_percent_of_their_mean_size": 12.5}, "r²SCAN-D4 against ωB97M-V": {"on_each_member's_sign": {"agree": 3, "disagree": 0}, "on_each_pair's_order": {"agree": 1, "disagree": 0, "too_close_to_tell": 2}, "mean_difference": -0.163, "mean_absolute_difference_as_percent_of_the_mean_size": 5.6, "mean_absolute_difference_in_changes_between_members_as_percent_of_their_mean_size": 37.5}, "B2GP-PLYP-D3(BJ) against ωB97M-V": {"on_each_member's_sign": {"agree": 3, "disagree": 0}, "on_each_pair's_order": {"agree": 2, "disagree": 0, "too_close_to_tell": 1}, "mean_difference": 0.117, "mean_absolute_difference_as_percent_of_the_mean_size": 4.0, "mean_absolute_difference_in_changes_between_members_as_percent_of_their_mean_size": 12.5}, "CCSD(T) against ωB97M-V": {"on_each_member's_sign": {"agree": 3, "disagree": 0}, "on_each_pair's_order": {"agree": 2, "disagree": 0, "too_close_to_tell": 1}, "mean_difference": -0.00333, "mean_absolute_difference_as_percent_of_the_mean_size": 0.1, "mean_absolute_difference_in_changes_between_members_as_percent_of_their_mean_size": 12.5}}}, {"quantity": "the threshold at 0 K of dissociative ionisation, in eV", "methods_and_checks": ["A threshold is the least energy that an electron has to bring for the parts at rest, with no barrier or resonance calculated, and a negative one means that the step gives out energy. Single points in PySCF, in a triple-zeta basis with diffuse functions (quadruple zeta for CCSD(T)), on ωB97X-D3(BJ) structures, with a shared spin–orbit shift and, unless the value is vertical, zero-point energy. A member may never have been made. Each ion has the lowest form that any start reached. Other isomers weren't searched for, and may lie lower. The check that follows covers only the members that are marked as within it. On 16 measured thresholds of dissociative ionisation (of halomethanes, three hydrides and three carbonyls), ωB97M-V is off by a mean of 0.25 eV (2.1%), which passes the limit of 3% that was set beforehand, as do its trends."], "members": [{"member": "e⁻ + AlH3 → AlH2⁺ + H + 2 e⁻", "ωB97M-V": 10.61, "PBE0-D3(BJ)": 10.59, "r²SCAN-D4": 10.69, "B2GP-PLYP-D3(BJ)": 10.57, "CCSD(T)": 10.69}, {"member": "e⁻ + AlH2(OH) → AlH(OH)⁺ + H + 2 e⁻", "ωB97M-V": 10.58, "PBE0-D3(BJ)": 10.57, "r²SCAN-D4": 10.64, "B2GP-PLYP-D3(BJ)": 10.54, "CCSD(T)": 10.65}, {"member": "e⁻ + AlH(OH)2 → Al(OH)2⁺ + H + 2 e⁻", "note": "Al(OH)2⁺ keeps 2 imaginary modes, of up to 89i cm⁻¹, which pushing the atoms that way didn't remove.", "ωB97M-V": 10.87, "PBE0-D3(BJ)": 10.83, "r²SCAN-D4": 10.87, "B2GP-PLYP-D3(BJ)": 10.81, "CCSD(T)": 10.92}], "agreement": {"margin": 0.05, "all methods": {"on_each_member's_sign": {"agree": 3, "disagree": 0}, "on_each_pair's_order": {"agree": 2, "disagree": 0, "too_close_to_tell": 1}}, "PBE0-D3(BJ) against ωB97M-V": {"on_each_member's_sign": {"agree": 3, "disagree": 0}, "on_each_pair's_order": {"agree": 2, "disagree": 0, "too_close_to_tell": 1}, "mean_difference": -0.0233, "mean_absolute_difference_as_percent_of_the_mean_size": 0.2, "mean_absolute_difference_in_changes_between_members_as_percent_of_their_mean_size": 10.3}, "r²SCAN-D4 against ωB97M-V": {"on_each_member's_sign": {"agree": 3, "disagree": 0}, "on_each_pair's_order": {"agree": 2, "disagree": 0, "too_close_to_tell": 1}, "mean_difference": 0.0467, "mean_absolute_difference_as_percent_of_the_mean_size": 0.4, "mean_absolute_difference_in_changes_between_members_as_percent_of_their_mean_size": 27.6}, "B2GP-PLYP-D3(BJ) against ωB97M-V": {"on_each_member's_sign": {"agree": 3, "disagree": 0}, "on_each_pair's_order": {"agree": 2, "disagree": 0, "too_close_to_tell": 1}, "mean_difference": -0.0467, "mean_absolute_difference_as_percent_of_the_mean_size": 0.4, "mean_absolute_difference_in_changes_between_members_as_percent_of_their_mean_size": 6.9}, "CCSD(T) against ωB97M-V": {"on_each_member's_sign": {"agree": 3, "disagree": 0}, "on_each_pair's_order": {"agree": 2, "disagree": 0, "too_close_to_tell": 1}, "mean_difference": 0.0667, "mean_absolute_difference_as_percent_of_the_mean_size": 0.6, "mean_absolute_difference_in_changes_between_members_as_percent_of_their_mean_size": 10.3}}}, {"quantity": "the threshold at 0 K of dissociative attachment, with the electron on what remains, in eV", "methods_and_checks": ["A threshold is the least energy that an electron has to bring for the parts at rest, with no barrier or resonance calculated, and a negative one means that the step gives out energy. Single points in PySCF, in a triple-zeta basis with diffuse functions (quadruple zeta for CCSD(T)), on ωB97X-D3(BJ) structures, with a shared spin–orbit shift and, unless the value is vertical, zero-point energy. A member may never have been made. Each ion has the lowest form that any start reached. Other isomers weren't searched for, and may lie lower. Thresholds of attachment aren't checked against measurements."], "members": [{"member": "e⁻ + AlH3 → AlH2⁻ + H", "ωB97M-V": 2.53, "PBE0-D3(BJ)": 2.38, "r²SCAN-D4": 2.48, "B2GP-PLYP-D3(BJ)": 2.58, "CCSD(T)": 2.48}, {"member": "e⁻ + AlH2(OH) → AlH(OH)⁻ + H", "ωB97M-V": 2.51, "PBE0-D3(BJ)": 2.39, "r²SCAN-D4": 2.51, "B2GP-PLYP-D3(BJ)": 2.56, "CCSD(T)": 2.49}, {"member": "e⁻ + AlH(OH)2 → Al(OH)2⁻ + H", "ωB97M-V": 2.23, "PBE0-D3(BJ)": 2.12, "r²SCAN-D4": 2.24, "B2GP-PLYP-D3(BJ)": 2.25, "CCSD(T)": 2.21}], "agreement": {"margin": 0.05, "all methods": {"on_each_member's_sign": {"agree": 3, "disagree": 0}, "on_each_pair's_order": {"agree": 2, "disagree": 0, "too_close_to_tell": 1}}, "PBE0-D3(BJ) against ωB97M-V": {"on_each_member's_sign": {"agree": 3, "disagree": 0}, "on_each_pair's_order": {"agree": 2, "disagree": 0, "too_close_to_tell": 1}, "mean_difference": -0.127, "mean_absolute_difference_as_percent_of_the_mean_size": 5.2, "mean_absolute_difference_in_changes_between_members_as_percent_of_their_mean_size": 13.3}, "r²SCAN-D4 against ωB97M-V": {"on_each_member's_sign": {"agree": 3, "disagree": 0}, "on_each_pair's_order": {"agree": 2, "disagree": 0, "too_close_to_tell": 1}, "mean_difference": -0.0133, "mean_absolute_difference_as_percent_of_the_mean_size": 0.8, "mean_absolute_difference_in_changes_between_members_as_percent_of_their_mean_size": 20.0}, "B2GP-PLYP-D3(BJ) against ωB97M-V": {"on_each_member's_sign": {"agree": 3, "disagree": 0}, "on_each_pair's_order": {"agree": 2, "disagree": 0, "too_close_to_tell": 1}, "mean_difference": 0.04, "mean_absolute_difference_as_percent_of_the_mean_size": 1.7, "mean_absolute_difference_in_changes_between_members_as_percent_of_their_mean_size": 10.0}, "CCSD(T) against ωB97M-V": {"on_each_member's_sign": {"agree": 3, "disagree": 0}, "on_each_pair's_order": {"agree": 2, "disagree": 0, "too_close_to_tell": 1}, "mean_difference": -0.03, "mean_absolute_difference_as_percent_of_the_mean_size": 1.2, "mean_absolute_difference_in_changes_between_members_as_percent_of_their_mean_size": 10.0}}}]}